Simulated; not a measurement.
{"formula": "Pt(NH3)2(OH)2Cl2", "space_group": "P2_1/m", "property": "orbital make-up of the electronic states", "method": {"name": "r²SCAN+rVV10, with Löwdin's projections of the states", "program": "our DFT code", "known_error": "In our tests on 61 crystals, our DFT code and VASP agreed within 0.05 eV on a centre and 1 point on a share nine times in ten, but another choice of orbitals often changes a share by 10 to 60% of itself, and typically moves a centre by 0.1 eV, or by 0.3 for an early metal's d and 0.7 for a metal's p."}, "notes": ["Our DFT code projects the states on free atoms' orbitals, made orthogonal by Löwdin's method, and our own script averages over energy, so counts and shares are approximate.", "A shell's centre is the mean energy of the middle 80% of its filled states, over all its element's atoms, and its marks are the means around their 10% and 90% points. Its count includes its share of the bonds, so a formally empty shell has one too.", "What a shell has below the lowest energy that is counted, as in the 2s bands of N, O and F, is left out, so its count can be short.", "Energies are from the valence-band top, and states are counted down to −12 eV. A shell may have gaps between its marks, so its centre is a mean and needn't be a level. Weight in a distant band can pull a mark far out, and the centre too.", "The shares of the highest filled and the lowest empty state are means over any states that are degenerate with them. Those within 0.3 eV can differ, since a flatter band nearby can outweigh that state.", "The rest of the states lies in shells that aren't named, such as most elements' outer s, or in no orbital, as between the atoms. Most metals' empty p shells aren't projected on, so their neighbours' counts and shares take in part of that weight.", "These states are calculated without spin–orbit coupling, which would split Pt 5d.", "The remaining notes are on the crystal's structure and ground state.", "In a crystal of molecules, the gap in r²SCAN+rVV10 was typically 35 to 45% narrower than by G₀W₀ in our tests."], "values": {"filled_shells": {"N 2p": {"electrons_per_atom": 4.2, "centre_eV": -6.17, "lower_mark_eV": -7.5, "upper_mark_eV": -2.8}, "H 1s": {"electrons_per_atom": 0.4, "centre_eV": -6.73, "lower_mark_eV": -7.5, "upper_mark_eV": -3.3}, "Pt 5d": {"electrons_per_atom": 7.8, "centre_eV": -3.33, "lower_mark_eV": -6.7, "upper_mark_eV": -0.4}, "O 2p": {"electrons_per_atom": 4.9, "centre_eV": -3.21, "lower_mark_eV": -6.6, "upper_mark_eV": -0.4}, "Cl 3p": {"electrons_per_atom": 5.5, "centre_eV": -2.03, "lower_mark_eV": -4.3, "upper_mark_eV": -0.6}}, "shares_within_0.3_eV_of_the_valence_band_top_percent": {"O 2p": 43, "Pt 5d": 33, "Cl 3p": 20, "N 2p": 3, "H 1s": 1, "the rest": 1}, "shares_within_0.3_eV_of_the_conduction_band_bottom_percent": {"Pt 5d": 43, "O 2p": 24, "Cl 3p": 21, "N 2p": 2, "H 1s": 1, "the rest": 8}, "shares_of_the_highest_filled_state_percent": {"O 2p": 43, "Pt 5d": 33, "Cl 3p": 20, "N 2p": 3, "the rest": 1}, "shares_of_the_lowest_empty_state_percent": {"Pt 5d": 45, "Cl 3p": 19, "O 2p": 19, "N 2p": 3, "H 1s": 2, "the rest": 12}}, "structure": {"cell": {"a": 6.379, "b": 7.395, "c": 6.565, "beta": 89.34}, "sites": [["N", "4f", 0.2018, 0.0259, 0.2636], ["H", "2e", 0.1818, 0.25, 0.7018], ["H", "2e", 0.8295, 0.25, 0.1045], ["H", "4f", 0.1123, 0.0739, 0.1459], ["H", "4f", 0.146, 0.0817, 0.3981], ["H", "4f", 0.3515, 0.0712, 0.2423], ["Pt", "2e", 0.7961, 0.25, 0.7333], ["O", "2e", 0.0763, 0.25, 0.5958], ["O", "2e", 0.9404, 0.25, 0.0013], ["Cl", "2e", 0.4694, 0.25, 0.8966], ["Cl", "2e", 0.6483, 0.25, 0.4088]], "relaxed_in": "r²SCAN+rVV10", "starting_structure": "a calculated one from the Open Quantum Materials Database"}, "ground_state": {"method": "r²SCAN+rVV10", "program": "our DFT code", "energy_above_hull_meV_per_atom": 73, "magnetic_order": "none"}, "run_times": {"this_property": ["Our DFT code, r²SCAN+rVV10 single point with density of states (30 atoms, 4×4×4 k-mesh, 648-point k-mesh for the density of states): 39 s on 16 vCPUs (AMD EPYC)."]}}